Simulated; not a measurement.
{"formula": "Sr2CoTeO6", "space_group": "P2_1/c", "property": "band gap", "method": {"name": "HSE06, without phonons or spin–orbit coupling, but for the values that name the coupling", "program": "dft", "known_error": "In our tests on 44 magnetic insulators of 3d metals, HSE06 missed the measured gap, mostly an edge of absorption, by 0.7 eV on average, and was usually too wide."}, "notes": ["Whether the gap is direct is judged in the zone of the magnetic cell, which is twice as large as the crystal's primitive cell and folds its bands.", "Excitations within a partly filled d shell can absorb light far below this gap.", "That is with the moments along c, and is only an estimate, since a magnet's band edges may be other states in the two methods.", "The remaining notes are on the crystal's structure and ground state.", "r²SCAN+U can choose the wrong magnetic order, or give one to a crystal that really has none."], "structure": {"cell": {"a": 5.655, "b": 5.623, "c": 9.742, "beta": 125.37}, "sites": [["Sr", "4e", 0.2533, 0.0152, 0.7503], ["Co", "2a", 0, 0, 0], ["Te", "2d", 0.5, 0, 0.5], ["O", "4e", 0.2046, 0.0064, 0.2609], ["O", "4e", 0.2689, 0.7173, 0.0293], ["O", "4e", 0.3145, 0.2373, 0.0295]], "relaxed_in": "r²SCAN+U (U = 2.3 eV on Co)", "starting_structure": "a calculated one from the Materials Project"}, "values": {"band_gap_eV": 3.25, "gap_type": "direct", "least_direct_gap_eV": 3.25, "band_gap_with_spin_orbit_eV": 3.26, "sizes_of_the_largest_moments_within_atomic_spheres_μB": {"Co": 2.63}}, "measured": ["Measured: ordered moment 2.25 μB (for Co, 4 K, neutron powder diffraction)."], "ground_state": {"method": "r²SCAN+U", "program": "dft", "energy_above_hull_meV_per_atom": 0, "band_gap_eV": 2.49, "band_gap_with_spin_orbit_eV": 2.49, "magnetic_order": "antiferromagnetic"}, "notes_on_the_results": {"notes": ["The gap with spin–orbit coupling is HSE06's, plus the 0.01 eV that the coupling adds to the gap in r²SCAN+U on this structure."]}, "run_times": {"this_property": ["HSE06 single point (40 atoms, 16 k-points, spin-polarised): 13 min on 32 vCPUs (AMD EPYC)."]}}